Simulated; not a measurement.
{"formula": "Na5PaTe5", "space_group": "C2/m", "property": "electric field gradients and quadrupole couplings", "method": {"name": "r²SCAN+rVV10", "program": "dft", "known_error": "In our tests on 74 crystals, 83 quadrupole couplings of various elements lay typically 10% from the measured ones, and within 25% four times in five, though small ones can be far off."}, "notes": ["The gradients are for atoms at rest. Vzz is the tensor's principal value of largest size. A coupling is the size of eQVzz/h, for the isotope's tabulated quadrupole moment Q (Stone, IAEA, INDC(NDS)-0833, 2021). A site's number counts its element's sites in the structure's order. The gradients are calculated with harder PAW data than usual, which can change the gradients at elements other than Pa by about a tenth.", "Spin–orbit coupling is left out, which can move the gradients at and beside Pa and Te. In our tests it moved some heavy elements' by next to nothing, and Bi's in Bi₂Se₃ by over half.", "The remaining notes are on the crystal's structure and ground state.", "Few compounds of Pa have been made, so a missing competing phase is likelier than usual.", "Without spin–orbit coupling, a narrow gap in r²SCAN+rVV10 of a compound of Sb, Te, Hg or Tl can be too wide as well as too narrow.", "With spin–orbit coupling a gap in r²SCAN+rVV10 is usually too narrow, so it needn't be nearer the real one than the gap without."], "caution": "Some of these results are doubtful; see the notes after them.", "values": {"sites": {"Na1": {"Vzz_1e21_V_per_m2": 1.9, "asymmetry": 0.38, "isotope": "23Na", "quadrupole_coupling_size_MHz": 4.78, "highest_NQR_line_MHz": 2.44}, "Na2": {"Vzz_1e21_V_per_m2": -0.76, "asymmetry": 0.67, "isotope": "23Na", "quadrupole_coupling_size_MHz": 1.9, "highest_NQR_line_MHz": 1.02}, "Na3": {"Vzz_1e21_V_per_m2": 0.55, "asymmetry": 0.93, "isotope": "23Na", "quadrupole_coupling_size_MHz": 1.39, "highest_NQR_line_MHz": 0.788}, "Pa": {"Vzz_1e21_V_per_m2": 17.8, "asymmetry": 0.18, "Vzz_axis": "along b (towards a neighbouring Te)"}, "Te1": {"Vzz_1e21_V_per_m2": 3.53, "asymmetry": 0.37}, "Te2": {"Vzz_1e21_V_per_m2": -3.67, "asymmetry": 0.85}, "Te3": {"Vzz_1e21_V_per_m2": -2.76, "asymmetry": 0.12}}}, "structure": {"cell": {"a": 14.705, "b": 6.123, "c": 8.819, "beta": 108.28}, "sites": [["Na", "2a", 0, 0, 0], ["Na", "4i", 0.3093, 0, 0.1738], ["Na", "4i", 0.3167, 0, 0.6417], ["Pa", "2c", 0, 0, 0.5], ["Te", "2d", 0, 0.5, 0.5], ["Te", "4i", 0.146, 0, 0.3289], ["Te", "4i", 0.1553, 0, 0.8176]], "relaxed_in": "r²SCAN+rVV10", "starting_structure": "a calculated one from the Alexandria database"}, "ground_state": {"method": "r²SCAN+rVV10", "program": "dft", "energy_above_hull_meV_per_atom": 48, "magnetic_order": "none"}, "notes_on_the_results": {"notes": ["Where the asymmetry is near 1, Vzz's sign and axis say little."]}, "run_times": {"this_property": ["r²SCAN+rVV10 single point with electric field gradients (11 atoms, 120 k-points, 800 eV cutoff): 63 s on 16 vCPUs (Intel Xeon)."]}}